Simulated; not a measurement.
{"step": "SiClN(C(CH3)(NCH3))(CH3)* → Me-amd* + SiCl*", "abbreviations": {"Me-amd": "N,N'-dimethylacetamidinate, C4H9N2"}, "face": "NiSi₂(111)", "about": "Part of a network of reactions for the thermal atomic layer deposition of NiSi2 on itself. The slab was cut from the crystal at rev-vdW-DF2's lattice (a = 5.437 Å), and is 10.9 Å thick, with its lowest 50% of atoms held and Si outermost. In rev-vdW-DF2 it had the lowest surface energy of 18 endings of 9 low-index faces that aren't polar, each in its smallest cell, at chemical potentials midway between those of the film's equilibria with its two neighbouring solids. In rev-vdW-DF2's tests of this slab with Cl, CO and an adatom, a finer k-mesh than the energies' moved an energy of adsorption by up to 0.02 eV (2.5%), a wider cell (where the site was the same) by 0.009 eV (1.1%), and more held layers by 0.01 eV (1.2%), where the percentages are of those energies' mean size.", "method": "Plane-wave PAW DFT in our DFT code. rev-vdW-DF2 made the structures and vibrations, from starts that learned potentials proposed, and r²SCAN+rVV10, optB88-vdW and RPBE are single points on those structures. optB88-vdW is close kin to rev-vdW-DF2, so their agreement shows little, and RPBE has no dispersion, so it binds large fragments too weakly. A star marks what is adsorbed. Each fragment is alone in its cell on a clean face, where a film that grows is crowded and rough. Energies are electronic, with no zero-point energy unless they say so. The slab is Ni36Si72, with its lowest 54 atoms held, in a cell of 1.15 nm² by 30 Å, with a dipole correction. Its k-mesh is 2×2 shifted for structures and 3×3 shifted for energies, which are extrapolated from a Gaussian smearing of 0.2 eV. Each energy had a search for lower electronic states. rev-vdW-DF2's also tested for a magnet, and the other methods have spin only where it found one. Wavenumbers are with the slab held still, so by the reduced mass the stretch of a bond to one of its atoms is too low, by up to about half where that atom is much the lighter. Reactants and products are each at their lowest found, and apart, from runs that aren't among those timed here. Atoms count as bonded within 1.22 times the sum of their covalent radii plus 0.1 Å, and hollows of different stacking aren't told apart.", "search": "The learned potential PET-MAD began 18 scans and 40 guesses with the bonds half made, and refined the lowest, which it also tried at 24 other places. Another learned potential climbed from 32 copies of the lowest tops. DFT tried 4 of the lowest paths, and a lower one may exist. Moves between sites and conformers are taken to be faster than the step. One calculator jumped between all these structures, which is the likely cause of any warning on its trajectory's energy.", "known_errors": ["Against 15 barriers of small molecules on Ru, Rh, Ir and NiAl, derived from measurements (three are those of functionals that match molecular beams, one of them RPBE), the mean absolute error was 0.41 eV (46% of the mean size) in rev-vdW-DF2, 0.50 (55%) in r²SCAN+rVV10, 0.35 (39%) in optB88-vdW and 0.16 (18%) in RPBE. On average rev-vdW-DF2 put the 7 from the gas 0.56 eV (77%) too low, the 5 splittings on the surface 0.29 eV (31%) too low and the 3 recombinations 0.28 eV (22%) too high. In rev-vdW-DF2, 29 differences between them of over 0.2 eV (0.87 on average) were 58% off, and 86% had the right sign. So rev-vdW-DF2 missed our pass mark (0.2 eV and 25%, with differences under 50% off and 85% right in sign). RPBE met it. Trends between faces are barely tested. No measured case had a halogen, a precursor or a large ligand, or was on Mo or a silicide.", "A random 162 steps were searched again on PET-MAD alone, about three times as hard and from another seed. In rev-vdW-DF2 its top was over 0.1 eV lower (about 14% of a typical barrier) in 24, and that much higher in 11. Only 10 of the lower ones were converged saddles that lead to the products, and those were at most 0.5 eV lower.", "As a test of the program alone, VASP made r²SCAN+rVV10 single points on the same structures for 1099 steps of smaller fragments without spin. Its barriers differed from our DFT code's by a mean 0.004 eV (0.6% of their mean size), and by at most 0.03."], "outcome": "The top is a saddle that was converged on DFT's forces, with a negative curvature along its mode. DFT relaxations from its two sides gave the structures before and after it. Those could stop at 0.05 eV/Å, so either may be a shelf and no true minimum.", "top_above_the_reactants_eV": {"rev-vdW-DF2": 0.88, "r²SCAN+rVV10": 1.01, "optB88-vdW": 0.84, "RPBE": 0.86, "range": "0.17 eV, 19% of their mean size (0.17 eV without RPBE)"}, "reaction_energy_eV": {"rev-vdW-DF2": 0.17, "r²SCAN+rVV10": 0.25, "optB88-vdW": 0.14, "RPBE": -0.06, "range": "0.31 eV, 200% of their mean size (0.11 eV without RPBE)", "signs": "differ, but only by RPBE's"}, "rates": {"about": "By transition-state theory, at kT/h over the highest in free energy of the top and the two sides, with no tunnelling, diffusion or count of equivalent paths. Where two fragments meet, a constant is per site, and is to be multiplied by both coverages. The adsorbate's atoms vibrate harmonically on a rigid slab, with imaginary modes and those under 50 cm⁻¹ raised to that, which understates the entropy of what is loosely bound.", "°C": [200, 300, 400], "forward": {"rev-vdW-DF2_zero_point_change_to_the_top_eV": -0.05, "rev-vdW-DF2_prefactor_over_the_top_at_300_°C_per_s": "6.6e+12", "log10_rate_constant_per_s": {"rev-vdW-DF2": [4.0, 5.6, 6.7], "r²SCAN+rVV10": [2.5, 4.4, 5.7], "optB88-vdW": [4.4, 5.9, 7.0], "RPBE": [4.2, 5.8, 6.9], "range": [1.9, 1.5, 1.3], "range_without_RPBE": [1.9, 1.5, 1.3]}}, "backward": {"rev-vdW-DF2_zero_point_change_to_the_top_eV": -0.03, "rev-vdW-DF2_prefactor_over_the_top_at_300_°C_per_s": "2.4e+12", "log10_rate_constant_per_s": {"rev-vdW-DF2": [5.1, 6.4, 7.3], "r²SCAN+rVV10": [4.5, 5.9, 6.9], "optB88-vdW": [5.2, 6.5, 7.4], "RPBE": [2.9, 4.6, 5.7], "range": [2.3, 1.9, 1.7], "range_without_RPBE": [0.7, 0.6, 0.5]}}}, "in_rev-vdW-DF2": {"apart": {"SiClN(C(CH3)(NCH3))(CH3)*": "N to 1 Si; Si to 1 Ni and 1 Si", "Me-amd*": "N to 1 Si (×2)", "SiCl*": "Si to 1 Ni and 2 Si"}, "along_the_path": {"before": {"eV_against_the_top_on_the_structures_mesh": -0.93, "parting_N11–Si16_Å": 1.82, "bonded": "N to 1 Si; Si to 1 Ni and 1 Si"}, "top": {"eV_against_the_top_on_the_structures_mesh": 0.0, "parting_N11–Si16_Å": 2.72, "bonded": "N to 1 Si; Si to 1 Ni and 2 Si"}, "after": {"eV_against_the_top_on_the_structures_mesh": -0.74, "parting_N11–Si16_Å": 4.49, "bonded": "N to 1 Si (×2); Si to 1 Ni and 2 Si"}}, "at_the_top": {"bonds_to_the_slab_Å": {"N5–Si(s)": [1.81], "Si16–Ni(s)": [2.33], "Si16–Si(s)": [2.36, 2.38]}, "own_bonds_Å": {"C1–N5": 1.47, "N5–C6": 1.38, "C6–C7": 1.5, "C6–N11": 1.3, "N11–C12": 1.46, "Si16–Cl17": 2.11}, "bader_charge_e": -0.68, "bader_charges_e": {"C1": 0.32, "N5": -1.42, "C6": 1.03, "C7": 0.01, "N11": -1.15, "C12": 0.33, "Si16": 0.77, "Cl17": -0.73}, "work_function_eV": {"clean": 4.74, "with_it": 4.12}, "d_band_centre_of_the_bonded_atoms_when_clean_eV": -2.67, "largest_move_of_a_slab_atom_Å": 0.18, "wavenumbers_cm-1": "106i 48 63 72 94 110 132 145 160 171 182 204 226 264 284 305 344 403 502 526 544 614 813 952 1000 1024 1069 1094 1107 1119 1159 1319 1345 1383 1409 1414 1428 1438 1440 1446 1456 1549 2895 2911 2944 2947 2988 2995 3017 3021 3053", "structure_Å": "C1 0.00 0.00 2.61; H2 0.78 -0.78 2.66; H3 0.42 0.86 2.08; H4 -0.26 0.32 3.63; N5 -1.20 -0.45 1.90; C6 -2.15 -1.15 2.62; C7 -1.72 -1.81 3.90; H8 -1.96 -1.17 4.76; H9 -0.65 -2.03 3.92; H10 -2.27 -2.75 4.03; N11 -3.37 -1.19 2.16; C12 -4.39 -1.82 2.98; H13 -4.21 -2.89 3.16; H14 -5.36 -1.75 2.45; H15 -4.49 -1.32 3.95; Si16 -3.98 1.36 1.44; Cl17 -3.20 1.67 3.39; Si(s) -1.45 -0.11 0.14; Ni(s) -3.29 0.99 -0.75; Si(s) -3.51 3.28 0.12; Si(s) -5.39 0.02 0.10"}}, "run_times": ["a search for a fragment's poses with the learned potential PET-MAD (125 atoms): 1,266 s on 16 vCPUs (AMD EPYC).", "a search for a step's saddles with the learned potential PET-MAD (125 atoms): 2,328 s on 16 vCPUs (AMD EPYC).", "rev-vdW-DF2 search for a saddle and its ends in our DFT code, with the learned potential PET-MAD choosing the steps, 2 runs (125 atoms): 524 to 5,682 s each on 16 vCPUs (AMD EPYC, Intel Xeon).", "rev-vdW-DF2 relaxation of a slab in our DFT code (108 atoms): 33 s on 16 vCPUs (AMD EPYC).", "rev-vdW-DF2 single point on a slab in our DFT code, with a search for lower electronic states, 3 runs (108 to 125 atoms): 26 to 656 s each on 16 vCPUs (AMD EPYC, Intel Xeon).", "r²SCAN+rVV10 single point on a slab in our DFT code, with a search for lower electronic states, 2 runs (108 to 125 atoms): 154 to 242 s each on 16 vCPUs (AMD EPYC).", "optB88-vdW single point on a slab in our DFT code, with a search for lower electronic states, 2 runs (108 to 125 atoms): 47 to 70 s each on 16 vCPUs (AMD EPYC).", "RPBE single point on a slab in our DFT code, with a search for lower electronic states, 2 runs (108 to 125 atoms): 34 to 60 s each on 16 vCPUs (AMD EPYC).", "searches for saddles and their ends with a learned potential, and not DFT (125 atoms): 22 s on one shared H100.", "rev-vdW-DF2 force constants of an adsorbate by finite differences in our DFT code, 3 runs (125 atoms): 544 to 699 s each on 16 vCPUs (AMD EPYC)."]}